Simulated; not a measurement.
{"material": "amorphous SiO₂/largely crystalline HfO₂ with an oxide layer of 75% Sr and 25% Tc", "family": "dipole layers between amorphous silica and largely crystalline hafnia", "design": {"dopant": "Tc", "codopant": "Sr", "share": 75}, "added_cations_1e14_per_cm2": {"Sr": 5.44, "Tc": 1.81}, "method": "Learned potentials made this structure. NEP89 quenched the two films, and PET-MAD relaxed them, and then, with every mass set to 25 u, melted the middle of the stack at 5000 K, held it at 3200 K for 4.5 ps, cooled it to 1400 K in 9 ps and then to 100 K, and relaxed it. r²SCAN at 500 eV (PAW, Γ point, dipole correction) then relaxed it for up to 12 steps, towards 0.12 eV/Å. Atoms tagged 0 stayed where the potentials put them, and those tagged 2 moved as one body. The undoped stacks' and crystalline oxides' values were calculated beforehand in the DFT code, with the same PAW files. A threshold shift is the vacuum step of a blank, which is the same stack with a layer of HfO₂, less this stack's. In trials with Tc alone, no chain of bonds joined the silica to the hafnia in 8 of 11 cells. The shift of such a cell is that of two separate faces with the oxide between them, and not of a bonded gate stack.", "check_against_measurements": "This method missed its check: for six elements, differences between mean shifts were 0.32 V off, where 0.25 was allowed and predicting no change gives 0.44. That supports a large change's direction, and not its size. The other quantities are unchecked. Measured with Sr alone, in other stacks: the most negative of five caps of unknown dose (Kirsch et al., Applied Physics Letters, 2008), whose shifts were 0.25 to 0.6 V in size (Sivasubramani et al., VLSI Symposium 2007). No measured shift was compared for Tc.", "limits": "There is no silicon channel, gate metal or fixed charge, and the layer was put at the interface by hand. The potentials have no explicit long-range electrostatics. PET-MAD's energies favour large dipoles more than r²SCAN's do, so it probably exaggerates differences between layers. The slab's free faces can set its gap. The melt's height is fixed by an assumed volume for each oxide, which the added thickness mostly repeats.", "note": "This is one small glass. Its step scatters from glass to glass by 0.6 to 1.2 V, depending on the layer, so only the mean of many is a prediction. A state's shares are as the DFT code divides it among the atoms, and another division would give other shares.", "zero_of_the_shifts": "The blank only adds HfO₂ to HfO₂, which should shift nothing, yet its vacuum step lies 0.26 ± 0.05 V from that of the stack with no layer, for an unknown cause. So the zero of these shifts is unsure by about that much, and those from the blank were mostly more negative than the measured ones.", "threshold_shift_of_all_cells_V": {"mean": -0.883, "standard_error": 0.09, "cells": 110, "mean_from_the_stack_with_no_layer": -0.602}, "r2SCAN": {"vacuum_step_hafnia_less_silica_eV": -0.872, "slab_gap_eV": 0.801, "highest_filled_state_shares": {"O": 0.95, "Si": 0.0, "Hf": 0.05, "Sr": 0.0, "Tc": 0.0}, "lowest_empty_state_shares": {"O": 0.46, "Si": 0.0, "Hf": 0.02, "Sr": 0.01, "Tc": 0.5}, "threshold_shift_V": -0.698, "largest_force_left_eV_per_angstrom": 0.113, "dopants": {"Sr": {"effective_coordination_number": 5.47, "oxygen_bond_angstrom": 2.53, "share_of_its_oxygens_on_Si": 0.23, "share_of_its_oxygens_on_Hf": 0.67}, "Tc": {"effective_coordination_number": 4.29, "oxygen_bond_angstrom": 1.761, "share_of_its_oxygens_on_Si": 0.0, "share_of_its_oxygens_on_Hf": 0.56}}, "Si_O_Si_bridges": 46, "oxygens_on_one_Si": 5, "O_O_bonds": 0}, "structure_from_the_learned_potentials": {"cell_angstrom": [10.5, 10.5, 30.0], "elements": "O Si Si O O Si Si O O Si O O O O O O Si Si O O O O O Si O O O O O Si O O Si Si Si O O O O O Si O Si O O Si O Si O O O O O O Si Si Si O Si O Si O O O O O Si Si Si O O O O O O O Hf O O Hf Hf O Hf O Hf O O Hf O O O Hf O O Hf O Hf O O Hf O O O O Hf O O O Hf Hf O O O Hf O Hf O Hf O O O Hf O Hf O Hf O O O Hf O O Hf O O Hf O Hf O O O Hf O O O Sr O Sr O O O Tc Sr Sr O Tc O O O O Sr O O O Sr", "tags": "011101101001001000001100111100000101100011010011010001100011010011011000122121121211212112122221111211222212211222212111211221121211122122112122111111111111111111111", "positions_angstrom": [[3.617, 1.126, 7.434], [0.168, 1.91, 11.842], [7.188, 0.506, 11.496], [7.807, 0.888, 10.07], [2.63, 7.328, 5.607], [7.123, 5.846, 11.748], [3.206, 1.711, 11.53], [6.095, 4.151, 5.844], [7.785, 6.991, 12.762], [1.507, 3.139, 6.23], [9.418, 0.23, 6.061], [1.8, 8.118, 10.062], [2.141, 4.634, 5.991], [0.182, 6.115, 6.053], [6.133, 3.038, 10.23], [10.441, 2.784, 5.898], [6.279, 2.517, 6.035], [1.749, 6.162, 6.383], [7.219, 9.412, 6.913], [8.988, 1.961, 7.984], [3.292, 0.218, 12.16], [9.922, 3.234, 12.233], [2.459, 2.173, 5.333], [8.832, 9.543, 7.014], [5.913, 6.493, 10.885], [4.255, 8.49, 10.969], [8.29, 5.336, 10.751], [4.837, 9.004, 13.494], [9.32, 8.074, 6.618], [2.61, 7.685, 8.703], [4.846, 8.746, 6.374], [6.202, 2.205, 7.634], [6.778, 5.261, 6.835], [8.888, 8.399, 12.326], [9.443, 6.507, 6.989], [10.354, 1.277, 10.333], [6.986, 1.88, 12.398], [1.699, 2.822, 7.825], [9.465, 6.393, 8.621], [7.808, 2.2, 5.583], [1.177, 7.506, 11.451], [5.68, 0.004, 11.307], [3.26, 8.761, 6.151], [8.788, 7.892, 10.699], [5.09, 1.649, 5.318], [9.194, 1.832, 6.359], [3.078, 1.59, 9.921], [4.537, 9.646, 12.067], [9.324, 9.931, 8.512], [0.271, 6.181, 10.957], [3.969, 6.852, 9.017], [2.619, 8.9, 7.628], [6.53, 4.688, 8.335], [0.105, 0.756, 13.006], [6.0, 3.053, 11.831], [3.077, 2.262, 8.461], [6.088, 8.315, 7.28], [6.265, 6.781, 6.79], [9.33, 6.453, 10.203], [1.799, 2.402, 11.963], [3.602, 1.123, 5.803], [4.405, 2.694, 12.097], [8.343, 5.433, 6.49], [1.749, 6.509, 7.991], [8.021, 9.82, 12.182], [2.154, 6.908, 12.564], [5.746, 3.326, 8.712], [9.185, 0.904, 9.238], [5.091, 7.532, 9.988], [5.972, 8.356, 8.913], [3.092, 10.142, 5.3], [4.138, 3.494, 8.561], [6.406, 0.54, 18.597], [0.207, 7.838, 22.676], [0.256, 9.59, 24.631], [6.233, 9.779, 16.574], [1.622, 9.588, 23.156], [4.229, 7.972, 16.98], [5.288, 4.994, 18.346], [6.871, 2.581, 23.174], [7.606, 7.783, 20.171], [5.459, 0.836, 22.686], [5.692, 4.253, 20.318], [6.796, 2.497, 21.087], [9.462, 4.332, 24.266], [0.094, 0.937, 16.236], [8.314, 9.586, 24.696], [5.738, 0.842, 20.593], [0.982, 8.327, 18.526], [7.982, 4.331, 22.888], [0.715, 0.877, 18.857], [6.87, 6.082, 23.174], [3.057, 9.586, 24.69], [8.316, 6.085, 24.696], [1.621, 2.587, 23.153], [9.306, 6.519, 20.281], [0.35, 7.999, 20.423], [3.831, 5.04, 20.438], [6.589, 6.107, 20.984], [6.874, 9.583, 23.17], [1.572, 9.482, 21.051], [1.844, 2.575, 20.982], [5.5, 2.581, 24.647], [5.455, 4.331, 22.688], [1.62, 6.088, 23.156], [2.737, 7.838, 22.872], [4.453, 2.352, 19.94], [7.985, 7.833, 22.883], [9.461, 7.834, 24.266], [8.917, 5.103, 18.842], [9.248, 4.039, 17.076], [5.456, 7.827, 22.687], [8.315, 2.581, 24.7], [9.463, 0.835, 24.265], [5.501, 6.08, 24.647], [1.137, 9.924, 17.425], [0.205, 4.337, 22.675], [2.676, 1.304, 19.616], [1.257, 9.212, 15.469], [7.41, 4.019, 19.167], [0.258, 2.587, 24.632], [10.311, 10.202, 14.587], [1.54, 6.252, 20.909], [4.204, 4.335, 24.268], [5.5, 9.584, 24.637], [5.768, 6.686, 17.596], [6.328, 6.124, 15.837], [2.739, 0.836, 22.87], [4.106, 10.256, 19.938], [4.204, 7.834, 24.268], [9.178, 9.09, 20.168], [6.806, 9.646, 21.072], [1.992, 4.422, 20.084], [2.735, 4.34, 22.872], [0.257, 6.085, 24.633], [4.78, 9.618, 17.972], [0.21, 0.841, 22.674], [4.205, 0.834, 24.267], [7.72, 6.8, 18.303], [0.018, 3.914, 19.331], [7.988, 0.834, 22.88], [0.096, 2.607, 17.634], [3.058, 2.587, 24.683], [3.058, 6.088, 24.688], [8.726, 1.496, 18.23], [6.763, 3.824, 16.536], [2.196, 2.917, 18.356], [9.411, 0.967, 20.643], [4.108, 3.362, 16.463], [1.264, 3.45, 16.025], [8.825, 9.635, 16.901], [7.699, 0.411, 17.188], [1.117, 4.654, 12.944], [3.913, 7.545, 20.732], [9.039, 8.767, 14.062], [2.694, 4.296, 16.652], [2.989, 0.111, 17.677], [2.792, 5.414, 15.318], [5.737, 8.195, 19.117], [6.452, 4.506, 12.454], [6.785, 8.201, 14.702], [2.366, 5.355, 18.01], [0.095, 8.479, 12.234], [7.549, 1.456, 15.841], [3.067, 7.819, 14.657]]}, "structure_after_r2SCAN": {"cell_angstrom": [10.5, 10.5, 30.0], "elements": "O Si Si O O Si Si O O Si O O O O O O Si Si O O O O O Si O O O O O Si O O Si Si Si O O O O O Si O Si O O Si O Si O O O O O O Si Si Si O Si O Si O O O O O Si Si Si O O O O O O O Hf O O Hf Hf O Hf O Hf O O Hf O O O Hf O O Hf O Hf O O Hf O O O O Hf O O O Hf Hf O O O Hf O Hf O Hf O O O Hf O Hf O Hf O O O Hf O O Hf O O Hf O Hf O O O Hf O O O Sr O Sr O O O Tc Sr Sr O Tc O O O O Sr O O O Sr", "tags": "011101101001001000001100111100000101100011010011010001100011010011011000122121121211212112122221111211222212211222212111211221121211122122112122111111111111111111111", "positions_angstrom": [[3.617, 1.126, 7.434], [0.201, 1.937, 11.689], [7.22, 0.476, 11.521], [7.897, 0.882, 10.134], [2.63, 7.328, 5.607], [7.046, 5.765, 11.687], [3.211, 1.692, 11.518], [6.095, 4.151, 5.844], [7.691, 6.895, 12.705], [1.507, 3.139, 6.23], [9.418, 0.23, 6.061], [1.764, 8.115, 10.044], [2.141, 4.634, 5.991], [0.182, 6.115, 6.053], [6.144, 2.992, 10.218], [10.441, 2.784, 5.898], [6.279, 2.517, 6.035], [1.749, 6.162, 6.383], [7.219, 9.412, 6.913], [8.988, 1.961, 7.984], [3.314, 0.206, 12.164], [9.908, 3.244, 12.031], [2.459, 2.173, 5.333], [8.832, 9.543, 7.014], [5.842, 6.431, 10.848], [4.244, 8.493, 10.952], [8.22, 5.284, 10.69], [4.861, 8.936, 13.466], [9.32, 8.074, 6.618], [2.61, 7.685, 8.703], [4.846, 8.746, 6.374], [6.202, 2.205, 7.634], [6.778, 5.261, 6.835], [8.777, 8.287, 12.302], [9.443, 6.507, 6.989], [10.469, 1.297, 10.182], [6.992, 1.847, 12.412], [1.699, 2.822, 7.825], [9.465, 6.393, 8.621], [7.808, 2.2, 5.583], [1.116, 7.507, 11.413], [5.72, -0.037, 11.303], [3.26, 8.761, 6.151], [8.69, 7.849, 10.679], [5.09, 1.649, 5.318], [9.194, 1.832, 6.359], [3.108, 1.566, 9.911], [4.556, 9.628, 12.066], [9.324, 9.931, 8.512], [0.186, 6.194, 10.957], [3.969, 6.852, 9.017], [2.619, 8.9, 7.628], [6.53, 4.688, 8.335], [0.104, 0.765, 12.795], [5.998, 2.992, 11.812], [3.077, 2.262, 8.461], [6.088, 8.315, 7.28], [6.265, 6.781, 6.79], [9.259, 6.416, 10.182], [1.821, 2.431, 11.913], [3.602, 1.123, 5.803], [4.418, 2.646, 12.105], [8.343, 5.433, 6.49], [1.749, 6.509, 7.991], [8.041, 9.792, 12.244], [2.091, 6.876, 12.5], [5.746, 3.326, 8.712], [9.218, 0.906, 9.216], [5.08, 7.534, 9.976], [5.972, 8.356, 8.913], [3.092, 10.142, 5.3], [4.138, 3.494, 8.561], [5.713, 0.276, 18.344], [-0.497, 7.502, 22.373], [-0.448, 9.254, 24.328], [5.556, 9.447, 16.366], [0.918, 9.252, 22.853], [3.472, 7.653, 16.969], [4.627, 4.657, 18.01], [6.167, 2.245, 22.872], [6.951, 7.451, 19.91], [4.756, 0.5, 22.383], [5.031, 3.92, 20.018], [6.11, 2.18, 20.782], [8.758, 3.996, 23.964], [-0.43, 0.546, 15.901], [7.611, 9.25, 24.393], [5.061, 0.519, 20.341], [0.284, 7.958, 18.193], [7.278, 3.995, 22.585], [0.01, 0.549, 18.531], [6.167, 5.746, 22.871], [2.354, 9.25, 24.387], [7.612, 5.749, 24.393], [0.918, 2.251, 22.85], [8.643, 6.177, 19.978], [-0.314, 7.659, 20.098], [3.17, 4.68, 20.12], [5.906, 5.749, 20.668], [6.17, 9.247, 22.867], [0.876, 9.188, 20.713], [1.108, 2.227, 20.701], [4.797, 2.245, 24.344], [4.751, 3.995, 22.385], [0.917, 5.752, 22.853], [2.033, 7.502, 22.569], [3.729, 1.974, 19.695], [7.281, 7.497, 22.58], [8.757, 7.498, 23.963], [8.265, 4.76, 18.538], [8.601, 3.683, 16.771], [4.752, 7.491, 22.384], [7.611, 2.245, 24.397], [8.759, 0.499, 23.962], [4.798, 5.744, 24.344], [0.564, 9.575, 17.143], [-0.499, 4.001, 22.372], [1.981, 0.906, 19.42], [1.143, 9.004, 15.24], [6.751, 3.68, 18.834], [-0.446, 2.251, 24.329], [10.295, 9.962, 14.181], [0.873, 5.921, 20.598], [3.5, 3.999, 23.965], [4.796, 9.248, 24.334], [5.087, 6.392, 17.366], [5.508, 5.998, 15.514], [2.035, 0.5, 22.567], [3.446, 9.869, 19.754], [3.5, 7.498, 23.965], [8.513, 8.744, 19.845], [6.167, 9.333, 20.778], [1.317, 4.068, 19.833], [2.031, 4.004, 22.569], [-0.447, 5.749, 24.33], [4.112, 9.321, 17.819], [-0.494, 0.505, 22.371], [3.501, 0.498, 23.964], [7.067, 6.454, 17.972], [-0.629, 3.58, 19.007], [7.284, 0.498, 22.577], [-0.486, 2.283, 17.333], [2.354, 2.251, 24.38], [2.354, 5.752, 24.384], [8.022, 1.163, 17.918], [6.131, 3.561, 16.206], [1.531, 2.557, 18.091], [8.722, 0.599, 20.35], [3.507, 2.916, 16.311], [0.696, 3.184, 15.76], [8.112, 9.338, 16.631], [6.994, 0.109, 16.916], [1.017, 4.647, 12.88], [3.232, 7.188, 20.441], [8.967, 8.5, 14.012], [2.148, 3.943, 16.437], [2.357, -0.168, 17.528], [2.404, 5.084, 15.144], [5.145, 7.882, 18.882], [6.409, 4.449, 12.438], [6.734, 7.95, 14.731], [1.758, 4.986, 17.779], [0.023, 8.492, 12.196], [6.82, 1.141, 15.567], [3.095, 7.582, 14.539]]}, "run_times": ["melt and quench of 2 cells with the learned potential PET-MAD, 64 runs (165 atoms): 2,570 to 5,866 s each on 4 vCPUs (AMD EPYC, Intel Xeon).", "r²SCAN relaxation, 127 runs (165 atoms): 171 to 1,228 s each on 16 vCPUs (AMD EPYC, Intel Xeon).", "HSE06 single point, 4 runs (165 atoms): 699 to 2,235 s each on 16 vCPUs (AMD EPYC, Intel Xeon)."]}